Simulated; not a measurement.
{"material": "amorphous SiO₂/largely crystalline HfO₂ with an oxide layer of 50% Ta and 50% Y", "family": "dipole layers between amorphous silica and largely crystalline hafnia", "design": {"dopant": "Y", "codopant": "Ta", "share": 50}, "added_cations_1e14_per_cm2": {"Ta": 3.63, "Y": 3.63}, "method": "Learned potentials made this structure. NEP89 quenched the two films, and PET-MAD relaxed them, and then, with every mass set to 25 u, melted the middle of the stack at 5000 K, held it at 3200 K for 4.5 ps, cooled it to 1400 K in 9 ps and then to 100 K, and relaxed it. r²SCAN at 500 eV (PAW, Γ point, dipole correction) then relaxed it for up to 12 steps, towards 0.12 eV/Å. Atoms tagged 0 stayed where the potentials put them, and those tagged 2 moved as one body. The undoped stacks' and crystalline oxides' values were calculated beforehand in the DFT code, with the same PAW files. A threshold shift is the vacuum step of a blank, which is the same stack with a layer of HfO₂, less this stack's.", "check_against_measurements": "This method missed its check: for six elements, differences between mean shifts were 0.32 V off, where 0.25 was allowed and predicting no change gives 0.44. That supports a large change's direction, and not its size. The other quantities are unchecked. Measured with Y alone, in other stacks: −0.14 V for 0.1 nm of its oxide, and −0.22 V for 0.7 nm (Zheng et al., IEEE Transactions on Electron Devices, 2022).", "limits": "There is no silicon channel, gate metal or fixed charge, and the layer was put at the interface by hand. The potentials have no explicit long-range electrostatics. PET-MAD's energies favour large dipoles more than r²SCAN's do, so it probably exaggerates differences between layers. The slab's free faces can set its gap. The melt's height is fixed by an assumed volume for each oxide, which the added thickness mostly repeats.", "note": "This is one small glass. Its step scatters from glass to glass by 0.6 to 1.2 V, depending on the layer, so only the mean of many is a prediction. A state's shares are as the DFT code divides it among the atoms, and another division would give other shares.", "zero_of_the_shifts": "The blank only adds HfO₂ to HfO₂, which should shift nothing, yet its vacuum step lies 0.26 ± 0.05 V from that of the stack with no layer, for an unknown cause. So the zero of these shifts is unsure by about that much, and those from the blank were mostly more negative than the measured ones. This layer's mean shift is negative from the blank and positive from the stack with no layer, so the calculation doesn't show which way it moves a threshold.", "threshold_shift_of_all_cells_V": {"mean": -0.255, "standard_error": 0.076, "cells": 125, "mean_from_the_stack_with_no_layer": 0.014}, "r2SCAN": {"vacuum_step_hafnia_less_silica_eV": -2.591, "slab_gap_eV": 3.79, "highest_filled_state_shares": {"Si": 0.03, "O": 0.95, "Hf": 0.0, "Y": 0.02, "Ta": 0.0}, "lowest_empty_state_shares": {"Si": 0.01, "O": 0.42, "Hf": 0.16, "Y": 0.03, "Ta": 0.39}, "threshold_shift_V": 0.286, "largest_force_left_eV_per_angstrom": 0.088, "dopants": {"Ta": {"effective_coordination_number": 4.69, "oxygen_bond_angstrom": 1.921, "share_of_its_oxygens_on_Si": 0.45, "share_of_its_oxygens_on_Hf": 0.35}, "Y": {"effective_coordination_number": 4.9, "oxygen_bond_angstrom": 2.242, "share_of_its_oxygens_on_Si": 0.41, "share_of_its_oxygens_on_Hf": 0.29}}, "Si_O_Si_bridges": 42, "oxygens_on_one_Si": 13, "O_O_bonds": 0}, "structure_from_the_learned_potentials": {"cell_angstrom": [10.5, 10.5, 29.0], "elements": "Si O Si Si Si O O Si O O Si O O O O O Si O Si O O O O Si O Si Si O O O O Si O O O Si Si Si O O O Si Si Si Si O Si O O O O O O Si O O Si O O O O O O O O O Si O O Si O O Hf Hf O O O O Hf O Hf O O O O O O O Hf O O O O Hf Hf O O O Hf Hf O O Hf Hf O O O Hf O O O O O O O Hf Hf O Hf O O O O O O O O Hf O Hf O Hf Hf O O Hf O Hf O Hf O Hf Hf O Y Ta Y O O O Ta O Ta O O O Y O O O Ta O O O O O Y O", "tags": "000101000001100001110101011000110100001110110110101011000011010011101011212221211122111211212222122122212211221122212211112211121211211221221111111111111111111111111111", "positions_angstrom": [[4.517, 4.554, 6.039], [3.075, 4.313, 6.732], [4.161, 9.939, 6.056], [6.967, 5.726, 12.852], [8.043, 7.101, 6.122], [4.395, 0.852, 10.049], [4.951, 3.144, 5.383], [3.866, 0.668, 8.537], [1.1, 3.578, 8.399], [8.564, 9.489, 8.488], [5.426, 1.963, 6.4], [9.612, 8.054, 10.49], [7.893, 4.515, 12.275], [9.339, 2.092, 8.127], [1.422, 2.11, 6.292], [8.844, 5.83, 5.525], [1.598, 0.598, 6.873], [9.268, 0.241, 10.753], [4.932, 2.002, 11.116], [7.295, 9.075, 10.964], [9.036, 8.365, 6.184], [7.839, 7.089, 12.631], [6.899, 2.22, 6.965], [7.263, 8.618, 12.532], [2.257, 0.732, 8.351], [5.028, 5.07, 10.583], [8.72, 9.374, 10.125], [7.51, 6.721, 7.62], [4.508, 1.939, 7.754], [8.569, 0.456, 6.231], [3.78, 8.095, 11.627], [2.622, 2.998, 15.529], [5.689, 4.797, 7.146], [9.895, 3.085, 12.71], [2.621, 10.382, 5.837], [6.006, 6.187, 7.918], [9.541, 4.578, 6.241], [8.461, 1.982, 6.746], [4.446, 6.803, 15.912], [5.895, 5.894, 9.486], [6.362, 1.654, 11.752], [9.264, 9.726, 7.02], [3.214, 1.114, 13.328], [4.269, 8.82, 12.988], [1.624, 3.633, 6.846], [0.115, 8.081, 13.019], [0.025, 7.32, 11.607], [5.227, 0.574, 5.585], [3.685, 2.169, 12.189], [0.638, 4.596, 5.982], [5.589, 5.566, 12.032], [5.017, 7.252, 7.198], [10.171, 5.73, 11.852], [2.882, 6.741, 11.472], [9.304, 4.631, 7.874], [4.519, 5.859, 5.048], [5.155, 7.275, 5.571], [0.322, 10.137, 7.065], [6.566, 5.735, 14.431], [1.478, 7.212, 10.89], [6.736, 7.377, 5.187], [3.254, 8.276, 14.156], [4.384, 8.617, 5.15], [4.37, 9.854, 7.696], [1.935, 2.559, 18.744], [9.576, 3.651, 10.292], [9.431, 4.332, 11.758], [8.979, 3.137, 5.724], [3.523, 5.653, 10.479], [10.008, 3.449, 8.76], [9.711, 4.624, 15.061], [5.315, 4.856, 18.311], [3.714, 2.871, 22.432], [1.972, 6.465, 19.768], [8.957, 1.46, 21.946], [3.716, 1.498, 23.906], [1.966, 3.988, 22.129], [3.73, 10.043, 16.511], [0.215, 2.874, 22.427], [7.372, 5.294, 19.781], [5.463, 1.146, 19.879], [7.408, 5.195, 16.861], [5.462, 1.46, 21.946], [3.711, 6.758, 23.877], [1.756, 10.337, 18.228], [0.219, 7.832, 20.189], [7.195, 0.015, 20.133], [1.969, 9.245, 22.118], [5.464, 6.385, 19.784], [3.659, 2.687, 16.897], [7.214, 4.319, 23.95], [2.014, 5.033, 18.263], [3.71, 4.316, 23.952], [0.217, 8.128, 22.398], [5.462, 5.466, 23.516], [8.962, 3.986, 22.135], [1.088, 2.934, 16.319], [3.72, 9.554, 23.936], [8.967, 0.204, 23.524], [0.105, 9.104, 18.36], [5.462, 3.986, 22.14], [0.216, 4.319, 23.944], [7.217, 8.125, 22.402], [3.602, 3.829, 18.698], [0.213, 6.758, 23.87], [5.46, 6.713, 21.924], [4.008, 2.656, 20.287], [9.13, 6.409, 19.797], [5.471, 9.243, 22.121], [1.966, 6.718, 21.92], [3.605, 0.117, 19.913], [3.688, 5.372, 20.145], [7.211, 1.5, 23.907], [0.218, 9.556, 23.936], [0.216, 1.5, 23.897], [8.829, 1.291, 19.756], [3.718, 8.126, 22.399], [7.211, 6.759, 23.878], [7.136, 3.825, 18.418], [1.872, 7.849, 18.232], [9.737, 5.44, 17.99], [7.143, 2.598, 20.235], [8.958, 6.715, 21.92], [7.221, 9.555, 23.941], [0.294, 5.211, 20.19], [3.847, 7.879, 20.04], [10.433, 0.001, 19.901], [1.966, 5.466, 23.508], [8.901, 7.824, 18.326], [7.211, 2.872, 22.433], [0.048, 2.521, 20.304], [7.198, 9.036, 18.703], [8.964, 5.466, 23.51], [6.371, 0.747, 15.665], [7.164, 7.809, 20.299], [5.469, 0.204, 23.525], [1.97, 1.462, 21.944], [0.317, 3.817, 18.626], [8.966, 9.243, 22.118], [1.969, 0.204, 23.522], [5.891, 7.48, 18.047], [1.721, 1.042, 19.908], [3.452, 9.223, 18.405], [3.152, 4.55, 15.388], [8.357, 10.181, 15.614], [2.944, 6.311, 14.805], [9.618, 6.531, 16.156], [1.756, 3.022, 14.043], [8.643, 10.388, 17.99], [5.049, 3.478, 10.389], [4.835, 1.047, 16.573], [10.279, 9.013, 16.254], [6.313, 6.551, 16.174], [5.764, 2.19, 18.09], [5.471, 10.195, 18.233], [5.804, 8.399, 13.221], [1.201, 9.113, 14.485], [1.788, 0.408, 13.499], [3.669, 1.732, 14.851], [4.288, 10.409, 13.049], [10.448, 3.0, 14.635], [8.047, 9.744, 13.42], [8.944, 2.786, 18.282], [7.56, 7.926, 15.919], [2.763, 6.015, 12.949], [9.356, 1.428, 14.713], [8.355, 1.243, 12.336], [1.309, 6.84, 15.44]]}, "structure_after_r2SCAN": {"cell_angstrom": [10.5, 10.5, 29.0], "elements": "Si O Si Si Si O O Si O O Si O O O O O Si O Si O O O O Si O Si Si O O O O Si O O O Si Si Si O O O Si Si Si Si O Si O O O O O O Si O O Si O O O O O O O O O Si O O Si O O Hf Hf O O O O Hf O Hf O O O O O O O Hf O O O O Hf Hf O O O Hf Hf O O Hf Hf O O O Hf O O O O O O O Hf Hf O Hf O O O O O O O O Hf O Hf O Hf Hf O O Hf O Hf O Hf O Hf Hf O Y Ta Y O O O Ta O Ta O O O Y O O O Ta O O O O O Y O", "tags": "000101000001100001110101011000110100001110110110101011000011010011101011212221211122111211212222122122212211221122212211112211121211211221221111111111111111111111111111", "positions_angstrom": [[4.517, 4.554, 6.039], [3.075, 4.313, 6.732], [4.161, 9.939, 6.056], [6.933, 5.676, 12.769], [8.043, 7.101, 6.122], [4.413, 0.805, 10.04], [4.951, 3.144, 5.383], [3.866, 0.668, 8.537], [1.1, 3.578, 8.399], [8.564, 9.489, 8.488], [5.426, 1.963, 6.4], [9.572, 7.978, 10.424], [7.869, 4.462, 12.23], [9.339, 2.092, 8.127], [1.422, 2.11, 6.292], [8.844, 5.83, 5.525], [1.598, 0.598, 6.873], [9.294, 0.166, 10.765], [4.94, 1.97, 11.073], [7.276, 9.049, 10.899], [9.036, 8.365, 6.184], [7.802, 7.034, 12.539], [6.899, 2.22, 6.965], [7.238, 8.566, 12.45], [2.257, 0.732, 8.351], [5.022, 5.015, 10.517], [8.721, 9.331, 10.096], [7.51, 6.721, 7.62], [4.508, 1.939, 7.754], [8.569, 0.456, 6.231], [3.772, 7.987, 11.489], [2.654, 2.911, 15.383], [5.689, 4.797, 7.146], [9.872, 3.018, 12.658], [2.621, 10.382, 5.837], [6.006, 6.187, 7.918], [9.541, 4.578, 6.241], [8.461, 1.982, 6.746], [4.421, 6.729, 15.826], [5.911, 5.887, 9.488], [6.349, 1.614, 11.746], [9.264, 9.726, 7.02], [3.173, 1.039, 13.183], [4.243, 8.738, 12.838], [1.624, 3.633, 6.846], [0.114, 8.024, 12.911], [0.015, 7.251, 11.509], [5.227, 0.574, 5.585], [3.67, 2.15, 12.116], [0.638, 4.596, 5.982], [5.537, 5.499, 11.993], [5.017, 7.252, 7.198], [10.154, 5.678, 11.82], [2.852, 6.648, 11.34], [9.304, 4.631, 7.874], [4.519, 5.859, 5.048], [5.155, 7.275, 5.571], [0.322, 10.137, 7.065], [6.559, 5.685, 14.352], [1.447, 7.124, 10.757], [6.736, 7.377, 5.187], [3.249, 8.184, 14.018], [4.384, 8.617, 5.15], [4.37, 9.854, 7.696], [2.033, 2.397, 18.594], [9.542, 3.607, 10.278], [9.409, 4.286, 11.731], [8.979, 3.137, 5.724], [3.504, 5.551, 10.367], [10.008, 3.449, 8.76], [9.699, 4.522, 14.963], [5.385, 4.732, 18.108], [3.793, 2.667, 22.236], [2.05, 6.285, 19.58], [9.036, 1.256, 21.751], [3.795, 1.295, 23.71], [2.046, 3.785, 21.934], [3.796, 9.905, 16.337], [0.294, 2.67, 22.231], [7.448, 5.12, 19.6], [5.547, 0.978, 19.678], [7.484, 5.152, 16.744], [5.542, 1.256, 21.75], [3.791, 6.555, 23.681], [1.831, 10.164, 18.032], [0.299, 7.642, 20.001], [7.268, -0.161, 19.963], [2.048, 9.042, 21.922], [5.528, 6.218, 19.619], [3.706, 2.587, 16.727], [7.294, 4.116, 23.754], [2.113, 4.872, 18.088], [3.79, 4.113, 23.756], [0.296, 7.925, 22.202], [5.542, 5.263, 23.32], [9.042, 3.782, 21.939], [1.124, 2.885, 16.232], [3.799, 9.351, 23.74], [9.046, 0.0, 23.328], [0.194, 8.93, 18.193], [5.541, 3.783, 21.944], [0.296, 4.115, 23.749], [7.296, 7.922, 22.206], [3.688, 3.67, 18.544], [0.293, 6.555, 23.674], [5.539, 6.51, 21.728], [4.097, 2.471, 20.112], [9.217, 6.222, 19.608], [5.551, 9.04, 21.925], [2.046, 6.515, 21.724], [3.691, -0.062, 19.698], [3.769, 5.187, 19.987], [7.291, 1.297, 23.712], [0.298, 9.353, 23.74], [0.295, 1.296, 23.701], [8.906, 1.12, 19.549], [3.798, 7.922, 22.204], [7.291, 6.555, 23.683], [7.204, 3.683, 18.224], [1.954, 7.686, 18.055], [9.845, 5.304, 17.811], [7.221, 2.426, 20.028], [9.038, 6.511, 21.725], [7.3, 9.352, 23.745], [0.374, 5.021, 20.006], [3.897, 7.699, 19.885], [10.508, -0.184, 19.718], [2.045, 5.263, 23.313], [8.966, 7.666, 18.163], [7.291, 2.669, 22.237], [0.115, 2.33, 20.091], [7.261, 8.874, 18.529], [9.043, 5.263, 23.315], [6.394, 0.704, 15.449], [7.227, 7.629, 20.114], [5.548, 0.001, 23.329], [2.049, 1.259, 21.749], [0.406, 3.644, 18.4], [9.046, 9.04, 21.923], [2.049, 0.001, 23.326], [5.852, 7.385, 17.937], [1.801, 0.855, 19.711], [3.548, 9.044, 18.201], [3.204, 4.445, 15.194], [8.358, 10.082, 15.514], [2.939, 6.224, 14.671], [9.585, 6.439, 16.017], [1.745, 2.9, 13.938], [8.695, 10.26, 17.838], [5.089, 3.428, 10.33], [4.869, 0.939, 16.377], [10.284, 8.872, 16.11], [6.287, 6.462, 16.093], [5.799, 2.073, 17.908], [5.565, 10.068, 18.028], [5.776, 8.353, 13.125], [1.202, 9.034, 14.361], [1.747, 0.336, 13.369], [3.66, 1.613, 14.71], [4.218, 10.326, 12.858], [10.442, 2.908, 14.553], [8.041, 9.661, 13.353], [9.007, 2.648, 18.075], [7.49, 7.894, 15.886], [2.705, 5.937, 12.816], [9.374, 1.335, 14.669], [8.338, 1.181, 12.288], [1.304, 6.716, 15.312]]}, "run_times": ["melt and quench of 2 cells with the learned potential PET-MAD, 64 runs (168 atoms): 2,266 to 6,217 s each on 4 vCPUs (AMD EPYC, Intel Xeon).", "r²SCAN relaxation, 128 runs (168 atoms): 132 to 744 s each on 16 vCPUs (AMD EPYC, Intel Xeon).", "HSE06 single point, 4 runs (168 atoms): 416 to 631 s each on 16 vCPUs (AMD EPYC)."]}